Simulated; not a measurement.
{"formula": "TiCu6Zn6", "space_group": "Immm", "property": "orbital make-up of the electronic states", "method": {"name": "r²SCAN, with Löwdin's projections of the states", "program": "our DFT code", "known_error": "In our tests on 61 crystals, our DFT code and VASP agreed within 0.05 eV on a centre and 1 point on a share nine times in ten, but another choice of orbitals often changes a share by 10 to 60% of itself, and typically moves a centre by 0.1 eV, or by 0.3 for an early metal's d and 0.7 for a metal's p."}, "notes": ["Our DFT code projects the states on free atoms' orbitals, made orthogonal by Löwdin's method, and our own script averages over energy, so counts and shares are approximate.", "A shell's centre is the mean energy of the middle 80% of its filled states, over all its element's atoms, and its marks are the means around their 10% and 90% points. Its count includes its share of the bonds, so a formally empty shell has one too.", "In our tests against measurement (in arXiv:1505.05245 and arXiv:2007.11150), r²SCAN put the d states of Zn and Cd 1.6 to 3.2 eV too high.", "Energies are from the Fermi level, and states are counted down to −12 eV, or −17 for Ti 3d and Zn 3d. A shell may have gaps between its marks, so its centre is a mean and needn't be a level. Weight in a distant band can pull a mark far out, and the centre too.", "Densities of states are of both spins, and are converged to about 5%, except beside narrow peaks and in dips. Those at the Fermi level are averaged over about 0.1 eV, so beside a steep edge they take in its tail.", "The remaining notes are on the crystal's structure and ground state.", "r²SCAN can give a metal moments that are too large, or that the real one lacks, and can choose the wrong order."], "caution": "Some of these results are doubtful; see the notes after them.", "structure": {"cell": {"a": 4.832, "b": 8.361, "c": 8.522}, "sites": [["Ti", "2a", 0, 0, 0], ["Cu", "4h", 0, 0.2716, 0.5], ["Cu", "8k", 0.25, 0.25, 0.25], ["Zn", "4g", 0, 0.3391, 0], ["Zn", "4i", 0, 0, 0.3447], ["Zn", "4j", 0.5, 0, 0.1873]], "relaxed_in": "r²SCAN", "starting_structure": "a calculated one from the Alexandria database"}, "values": {"filled_shells": {"Ti 3d": {"electrons_per_atom": 3.1, "centre_eV": -1.28, "lower_mark_eV": -4.8, "upper_mark_eV": -0.1}, "Cu 3d": {"electrons_per_atom": 9.8, "centre_eV": -3.29, "lower_mark_eV": -4.6, "upper_mark_eV": -2.2}, "Zn 3d": {"electrons_per_atom": 10.0, "centre_eV": -7.48, "lower_mark_eV": -7.9, "upper_mark_eV": -6.9}}, "states_at_the_fermi_level_per_eV_per_atom": 0.39, "mean_states_per_eV_per_atom_in_ranges_from_the_fermi_level": {"−1.5 to 0 eV": 0.43, "−0.3 to 0 eV": 0.45, "0 to 0.3 eV": 0.33, "0 to 1.5 eV": 0.35}, "shares_at_the_fermi_level_percent": {"Ti 3d": 34, "Cu 3d": 11, "Zn 3d": 1, "the rest": 54}, "states_at_the_fermi_level_per_eV_per_atom_of_its_element": {"Ti 3d": 1.71, "Cu 3d": 0.09, "Zn 3d": 0.009}}, "ground_state": {"method": "r²SCAN", "program": "our DFT code", "energy_above_hull_meV_per_atom": 50, "magnetic_order": "antiferromagnetic"}, "notes_on_the_results": {"notes": ["Within 1.5 eV of the Fermi level the density of states, per eV and atom and averaged over about 0.1 eV, is highest (0.56) at −0.60 eV. Within 1.5 eV of the Fermi level it is lowest (0.24) at +1.15 eV.", "The rest of the states lies in shells that aren't named, such as most elements' outer s, or in no orbital, as between the atoms. At the Fermi level it is so large that the named shells are a poor description. Most metals' empty p shells aren't projected on, so their neighbours' counts and shares take in part of that weight."]}, "run_times": {"this_property": ["Our DFT code, r²SCAN single point with density of states (26 atoms, 160 k-points, 896-point k-mesh for the density of states, spin-polarised): 4.3 min on 16 vCPUs (Intel Xeon)."]}}